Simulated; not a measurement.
{"formula": "MgWO4", "space_group": "P2/c", "property": "an insulator's quasiparticle gap, as photoemission measures it", "method": {"name": "G₀W₀, starting from the crystal as relaxed in r²SCAN", "program": "dft", "settings": {"start": "HSE06"}, "as_run": ["G₀W₀ from HSE06, by the DFT code, on the structure that r²SCAN relaxed in the DFT code, with the screening's full dependence on frequency and without spin–orbit coupling or phonons."], "by_quantity": ["band gap, least direct gap: G₀W₀ from HSE06"], "in_general": "One step of many-body perturbation theory corrects a starting functional's band edges for screened exchange and correlation. Excitons, phonons and spin–orbit coupling, which usually lower absorption edges, are left out. Started from r²SCAN it averaged 0.1 eV above 24 simple solids' measured gaps, and started from HSE06 0.3, scattering by 0.2. From r²SCAN, shallow filled d levels left gaps too narrow, by 1.4 eV in CuCl and 0.5 in ZnO, probably partly because our basis is incomplete. The DFT code calculates the quasiparticle levels. Our own scripts extrapolate them in plane waves and k-points, interpolate the corrections onto the crystal's denser bands, and for heavy atoms may estimate spin–orbit coupling from its effect in r²SCAN."}, "notes": ["G₀W₀ from HSE06, by the DFT code, on the structure that r²SCAN relaxed in the DFT code, with the screening's full dependence on frequency and without spin–orbit coupling or phonons."], "caution": "Some of these results are doubtful; see the notes after them.", "structure": {"cell": {"a": 4.685, "b": 5.687, "c": 4.923, "beta": 90.5}, "sites": [["Mg", "2e", 0, 0.1712, 0.25], ["W", "2f", 0.5, 0.6827, 0.25], ["O", "4g", 0.243, 0.1229, 0.5995], ["O", "4g", 0.284, 0.3925, 0.0634]], "relaxed_in": "r²SCAN", "starting_structure": "a measured one from the Crystallography Open Database"}, "values": {"band_gap_by_G₀W₀_from_HSE06_in_eV": 5.73, "least_direct_gap_by_G₀W₀_from_HSE06_in_eV": 5.78, "excess_of_the_least_direct_gap_over_the_band_gap_by_G₀W₀_from_HSE06_in_eV": 0.05}, "notes_on_the_results": {"notes": ["Band gap by G₀W₀: 5.73 eV, indirect, from a point near k = (0.26, 0, −0.27) to the zone-boundary point k = (0, 0.5, 0). The least direct gap is 5.78 eV, at the zone-boundary point k = (0, 0.5, 0). Other k-points, in another valley or along a flat band, lie so near an edge in energy that whether the gap is direct is too close to tell. Taken at face value, the valence band is 0.03 eV lower at the zone-boundary point k = (0.5, 0, 0) than at a point near k = (0.26, 0, −0.27). In r²SCAN the valence-band top is at the zone-boundary point k = (0.5, 0, 0), where G₀W₀'s band is too near its own top to tell which is higher. Here k is in the reciprocal axes of the conventional cell.", "In HSE06, G₀W₀'s two edge states lie 4.87 eV apart. With bare exact exchange in place of HSE06's exchange and correlation they would lie 13.9 eV apart, so screening takes back 8.2 eV. The quasiparticles' weights Z are 0.78 at the top and 0.82 at the bottom.", "Convergence: 32 k-points, with the screening and the empty bands cut off at 100 eV, give an unconverged 5.61 eV. Extrapolating the mesh, from 16 and 32 points, changes that by −0.01 eV. Extrapolating the basis, by runs with harder PAW files and cutoffs of up to 260 eV on a coarser mesh, from r²SCAN, and by a remainder that is fitted to higher cutoffs in small cells, changes it by +0.13 eV. An edge lies between the mesh's points, where the correction is interpolated. The numerical error is about ±0.06 eV, mostly from the basis.", "Spin–orbit coupling changes r²SCAN's gap by under 0.02 eV."], "on_the_method": {"caveats": ["An edge lies between the mesh's points, where the correction is interpolated. The numerical error is about ±0.06 eV, mostly from the basis."], "uncertainty_of_the_calculation": {"band gap": "0.06 eV"}}}, "run_times": {"this_calculation": ["G₀W₀@HSE06 quasiparticle energies with their ground state, 2 runs (12 atoms, 346 bands, 100 eV screening cutoff): 3.8 min (16 k-points) and 9.6 min (32 k-points) on 4 vCPUs (Intel Xeon).", "G₀W₀@r²SCAN quasiparticle energies with their ground state, 4 runs (12 atoms, 4 k-points): from 18 s (346 bands, 100 eV screening cutoff) to 7.6 min (1,310 bands, 260 eV screening cutoff) on 4 vCPUs (Intel Xeon), summing to 11 min.", "r²SCAN single point with band energies (12 atoms, 72 k-points, bands at 10 k-points): 11 s on 4 vCPUs (Intel Xeon).", "r²SCAN+SOC single point with band energies (12 atoms, 72 k-points, with a search for the band edges over many further k-points): 4.4 min on 16 vCPUs (Intel Xeon).", "Together these used 2.8 vCPU-hours."]}}